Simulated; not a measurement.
{"formula": "Sr2Mg2In3", "space_group": "Cmcm", "property": "orbital make-up of the electronic states", "method": {"name": "r²SCAN, with Löwdin's projections of the states", "program": "our DFT code", "known_error": "In our tests on 61 crystals, our DFT code and VASP agreed within 0.05 eV on a centre and 1 point on a share nine times in ten, but another choice of orbitals often changes a share by 10 to 60% of itself, and typically moves a centre by 0.1 eV, or by 0.3 for an early metal's d and 0.7 for a metal's p."}, "notes": ["Our DFT code projects the states on free atoms' orbitals, made orthogonal by Löwdin's method, and our own script averages over energy, so counts and shares are approximate.", "A shell's centre is the mean energy of the middle 80% of its filled states, over all its element's atoms, and its marks are the means around their 10% and 90% points. Its count includes its share of the bonds, so a formally empty shell has one too.", "Energies are from the Fermi level, and states are counted down to −17 eV. A shell may have gaps between its marks, so its centre is a mean and needn't be a level. Weight in a distant band can pull a mark far out, and the centre too.", "Densities of states are of both spins, and are converged to about 5%, except beside narrow peaks and in dips. Those at the Fermi level are averaged over about 0.1 eV, so beside a steep edge they take in its tail.", "The rest of the states lies in shells that aren't named, such as most elements' outer s, or in no orbital, as between the atoms. Most metals' empty p shells aren't projected on, so their neighbours' counts and shares take in part of that weight.", "The empty d shell of Sr is projected on for the shares, and not for the counts.", "The d shell of Sr is wide enough to take in part of the neighbours' states, so its weight at the Fermi level can be too high.", "These states are calculated without spin–orbit coupling, which would split In 5p."], "structure": {"cell": {"a": 4.843, "b": 21.216, "c": 8.191}, "sites": [["Sr", "4c", 0, 0.0565, 0.25], ["Sr", "4c", 0, 0.8456, 0.25], ["Mg", "8f", 0, 0.3091, 0.5589], ["In", "4c", 0, 0.2254, 0.25], ["In", "8f", 0, 0.4402, 0.0741]], "relaxed_in": "r²SCAN", "starting_structure": "a calculated one from the Alexandria database"}, "values": {"filled_shells": {"In 5s": {"electrons_per_atom": 1.4, "centre_eV": -5.41, "lower_mark_eV": -7.0, "upper_mark_eV": -2.3}, "In 5p": {"electrons_per_atom": 3.1, "centre_eV": -1.52, "lower_mark_eV": -4.3, "upper_mark_eV": -0.2}}, "states_at_the_fermi_level_per_eV_per_atom": 0.56, "mean_states_per_eV_per_atom_in_ranges_from_the_fermi_level": {"−1.5 to 0 eV": 0.62, "−0.3 to 0 eV": 0.69, "0 to 0.3 eV": 0.48, "0 to 1.5 eV": 0.32}, "shares_at_the_fermi_level_percent": {"In 5p": 62, "Sr 4d": 29, "In 5s": 2, "the rest": 7}, "states_at_the_fermi_level_per_eV_per_atom_of_its_element": {"Sr 4d": 0.57, "In 5s": 0.025, "In 5p": 0.8}}, "ground_state": {"method": "r²SCAN", "program": "our DFT code", "energy_above_hull_meV_per_atom": 29, "magnetic_order": "none"}, "notes_on_the_results": {"notes": ["Within 1.5 eV of the Fermi level the density of states, per eV and atom and averaged over about 0.1 eV, is highest (0.82) at −0.35 eV. It stays above half of that from −1.18 to +0.42 eV. Within 1.5 eV of the Fermi level it is lowest (0.17) at +0.90 eV."]}, "run_times": {"this_property": ["Our DFT code, r²SCAN single point with density of states, 2 runs (14 atoms, 320 k-points, 1,568-point k-mesh for the density of states): 71 to 84 s each on 16 vCPUs (AMD EPYC).", "Of these, the runs added for the analysis of the shells (methods run: r²SCAN) used 22 vCPU-minutes.", "Of these, the runs added for the analysis of the Fermi level (methods run: r²SCAN) used 19 vCPU-minutes.", "A calculation may also rest on runs that weren't added for it."]}}